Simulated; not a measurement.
{"formula": "SrCaN", "space_group": "C2/m", "property": "orbital make-up of the electronic states", "method": {"name": "r²SCAN+rVV10, with Löwdin's projections of the states", "program": "our DFT code", "known_error": "In our tests on 61 crystals, our DFT code and VASP agreed within 0.05 eV on a centre and 1 point on a share nine times in ten, but another choice of orbitals often changes a share by 10 to 60% of itself, and typically moves a centre by 0.1 eV, or by 0.3 for an early metal's d and 0.7 for a metal's p."}, "notes": ["Our DFT code projects the states on free atoms' orbitals, made orthogonal by Löwdin's method, and our own script averages over energy, so counts and shares are approximate.", "A shell's centre is the mean energy of the middle 80% of its filled states, over all its element's atoms, and its marks are the means around their 10% and 90% points. Its count includes its share of the bonds, so a formally empty shell has one too.", "What a shell has below the lowest energy that is counted, as in the 2s bands of N, O and F, is left out, so its count can be short.", "Energies are from the Fermi level, and states are counted down to −12 eV. A shell may have gaps between its marks, so its centre is a mean and needn't be a level. Weight in a distant band can pull a mark far out, and the centre too.", "Densities of states are of both spins, and are converged to about 5%, except beside narrow peaks and in dips. Those at the Fermi level are averaged over about 0.1 eV, so beside a steep edge they take in its tail.", "The rest of the states lies in shells that aren't named, such as most elements' outer s, or in no orbital, as between the atoms. Most metals' empty p shells aren't projected on, so their neighbours' counts and shares take in part of that weight.", "The empty d shells of Sr and Ca are projected on for the shares, and not for the counts.", "The d shells of Sr and Ca are wide enough to take in part of the neighbours' states, so their weight at the Fermi level can be too high."], "structure": {"cell": {"a": 13.733, "b": 3.704, "c": 6.4, "beta": 102.31}, "sites": [["Sr", "4i", 0.1453, 0, 0.3684], ["Ca", "4i", 0.3396, 0, 0.1246], ["N", "4i", 0.249, 0, 0.7585]], "relaxed_in": "r²SCAN+rVV10", "starting_structure": "a calculated one from the Alexandria database"}, "values": {"filled_shells": {"N 2p": {"electrons_per_atom": 4.9, "centre_eV": -1.95, "lower_mark_eV": -2.7, "upper_mark_eV": -1.5}}, "states_at_the_fermi_level_per_eV_per_atom": 0.28, "mean_states_per_eV_per_atom_in_ranges_from_the_fermi_level": {"−1.5 to 0 eV": 0.22, "−0.3 to 0 eV": 0.28, "0 to 0.3 eV": 0.3, "0 to 1.5 eV": 0.3}, "shares_at_the_fermi_level_percent": {"Sr 4d": 36, "Ca 3d": 16, "N 2p": 12, "the rest": 35}, "states_at_the_fermi_level_per_eV_per_atom_of_its_element": {"Sr 4d": 0.31, "Ca 3d": 0.14, "N 2p": 0.1}}, "ground_state": {"method": "r²SCAN+rVV10", "program": "our DFT code", "energy_above_hull_meV_per_atom": 5, "magnetic_order": "none"}, "notes_on_the_results": {"notes": ["Within 1.5 eV of the Fermi level the density of states, per eV and atom and averaged over about 0.1 eV, is highest (0.81) at the lower end of that range. Within 1.5 eV of the Fermi level it is lowest (0.076) at −1.35 eV."]}, "run_times": {"this_property": ["Our DFT code, r²SCAN+rVV10 single point with density of states, 2 runs (6 atoms, 600 k-points, 3,564-point k-mesh for the density of states): 34 to 38 s each on 16 vCPUs (AMD EPYC).", "Of these, the runs added for the analysis of the shells (methods run: r²SCAN+rVV10) used 9.1 vCPU-minutes.", "Of these, the runs added for the analysis of the Fermi level (methods run: r²SCAN+rVV10) used 10 vCPU-minutes.", "A calculation may also rest on runs that weren't added for it."]}}